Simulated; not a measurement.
{"formula": "NaOsH2Cl8", "space_group": "C2/m", "property": "band gap", "method": {"name": "HSE06, without phonons or spin–orbit coupling", "program": "dft", "known_error": "In our one test on a magnet of a 4d or 5d metal HSE06's gap was about 2 eV wider than the measured one, and in 44 magnetic insulators of 3d metals it missed by 0.7 eV on average."}, "notes": ["Whether the gap is direct is judged in the zone of the magnetic cell, which is twice as large as the crystal's primitive cell and folds its bands.", "Spin–orbit coupling, which is left out, may change this gap.", "The remaining notes are on the crystal's structure and ground state.", "The magnetic orders were compared without spin–orbit coupling, which is strong on Os, and can change which is lowest.", "r²SCAN+rVV10 can choose the wrong magnetic order, or give one to a crystal that really has none."], "values": {"band_gap_eV": 2.02, "gap_type": "indirect", "least_direct_gap_eV": 2.06, "band_gap_with_spin_orbit_eV": null}, "structure": {"cell": {"a": 9.723, "b": 7.315, "c": 7.646, "beta": 92.44}, "sites": [["Na", "2a", 0, 0, 0], ["Os", "2c", 0, 0, 0.5], ["H", "4i", 0.2812, 0, 0.8087], ["Cl", "4i", 0.2366, 0, 0.5076], ["Cl", "4i", 0.2898, 0, 0.9791], ["Cl", "8j", -0.0033, 0.2258, 0.288]], "relaxed_in": "r²SCAN+rVV10", "starting_structure": "a calculated one from the Alexandria database"}, "ground_state": {"method": "r²SCAN+rVV10", "program": "dft", "energy_above_hull_meV_per_atom": 4, "band_gap_eV": 1.04, "band_gap_with_spin_orbit_eV": 0.93, "magnetic_order": "antiferromagnetic"}, "notes_on_the_results": {"notes": ["HSE06 with spin–orbit coupling isn't set up here for magnets. The change that the coupling makes in r²SCAN+rVV10 would leave a gap of 1.92 eV, but what it does to this partly filled shell there needn't hold in HSE06."]}, "run_times": {"this_property": ["HSE06 single point with band energies (24 atoms, 16 k-points, bands at 4 k-points, spin-polarised): 44 s on 16 vCPUs (AMD EPYC)."]}}